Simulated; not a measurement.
{"formula": "Sr2YAgSe4", "space_group": "P2/m", "property": "band gap under pressure", "method": {"name": "r²SCAN+rVV10, from cells of slightly less and more volume with the shape and atoms relaxed, at 0 K", "program": "dft", "known_error": "In our tests of r²SCAN on nine mostly stiff crystals without moments, the gap's dE/d ln V was on average 1.0 eV from the measured one and its dE/dP 7 meV per GPa, though a soft crystal's error per GPa can be many times that."}, "notes": ["The remaining notes are on the crystal's structure and ground state.", "r²SCAN+rVV10 puts Cu's and Ag's filled d levels too high, so such a compound's gap is typically 0.6 to 1.1 eV too narrow, and can close."], "structure": {"cell": {"a": 7.297, "b": 4.254, "c": 7.368, "beta": 109.83}, "sites": [["Ag", "1a", 0, 0, 0], ["Sr", "1e", 0.5, 0.5, 0], ["Sr", "1g", 0.5, 0, 0.5], ["Y", "1f", 0, 0.5, 0.5], ["Se", "2m", 0.2319, 0, 0.7361], ["Se", "2n", 0.2276, 0.5, 0.249]], "relaxed_in": "r²SCAN+rVV10", "starting_structure": "a calculated one from the Alexandria database"}, "values": {"gap_slope_with_pressure_meV_per_GPa": -56.9, "gap_slope_with_log_volume_eV": 3.19, "least_direct_gap_slope_with_log_volume_eV": 2.13, "hydrostatic_bulk_modulus_GPa": 56.1}, "ground_state": {"method": "r²SCAN+rVV10", "program": "dft", "energy_above_hull_meV_per_atom": 77, "band_gap_eV": 1.02, "magnetic_order": "none"}, "notes_on_the_results": {"notes": ["With 2% less and more volume (steps of 0.02 in ln V), and the shape and atoms relaxed, the pressure changes by +1.17 and −1.07 GPa, which is a bulk modulus of 56.1 GPa. Each 1% of volume changes a by 0.32%, b by 0.32% and c by 0.35%, and the angles too.", "The r²SCAN+rVV10 gap changes by −64 meV when squeezed and by +63 meV when stretched, so dE/d ln V is 3.19 eV and dE/dP is −56.9 meV per GPa.", "The least direct gap changes by −43 meV when squeezed and by +43 meV when stretched, so its dE/d ln V is 2.13 eV and its dE/dP is −38.0 meV per GPa."]}, "run_times": {"this_property": ["r²SCAN+rVV10 relaxation in a fixed cell, 7 runs (8 atoms, 180 k-points): from 7 s (1 step) to 14 s (3 steps) on 16 vCPUs (AMD EPYC), summing to 84 s.", "r²SCAN+rVV10 single point with band energies (8 atoms, 120 k-points, bands at 57 k-points): 7 s on 16 vCPUs (AMD EPYC).", "r²SCAN+rVV10 single point with band energies, 2 runs (8 atoms, 48 k-points, bands at 57 k-points): 16 to 19 s each on 4 vCPUs (AMD EPYC).", "Together these used 27 vCPU-minutes."]}}